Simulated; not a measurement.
{"material": "amorphous La₆₈Sc₃₂ oxide", "family": "amorphous high-κ oxides", "design": {"base": "La", "second": "Sc", "second_percent": 32, "third": null, "third_percent": 0, "fourth": null, "fourth_percent": 0, "nitrogen": 0}, "nominal_atomic_percent": {"La": 27.2, "O": 60.0, "Sc": 12.8}, "method": "One cell of this glass, which learned potentials quenched from the melt and DFT then relaxed. One cell's values scatter about the glass's. Springs kept the hot anions from pairing. So fast a quench leaves more disorder than a real glass has, and the composition may really crystallise or unmix. VASP then calculated the cells in r²SCAN+rVV10 at one k-point, without spin. A cell counts as relaxed if no force is over 0.15 eV/Å. A learned potential proposes how the ions follow a strain or a field, and directions in which it slides are pinned. That can leave one cell's modulus a fifth too high. The moduli are Voigt's averages, an upper bound. Neighbours are counted within 1.32 times the cation's usual distance to its three nearest anions, and their means are over the cations. The mean bond length averages each kind of bond's median. The formation energy is from the elements' crystals and molecules, whose runs had their own cutoff and k-meshes, with no correction. The electrons' responses are plain r²SCAN's. The spectrum is of independent electrons on a finer mesh, with the empty bands raised by HSE06's shift. Tauc's line is fitted where α is 30,000 to 200,000 per cm, and no gap is given where it ends well below the cells' lowest transitions. The index is at 633 nm, from ε∞ in a finite field, with that spectrum's dispersion.", "check_against_measurements": {"summary": "Against measurements on dense films and bulk glasses of oxides and oxynitrides, this method's mean error, and its root-mean-square error in a change, were: density 1% low and 5% (45 cases); Young's modulus 18% low and 21% (29 cases); index 1% high and 3% (34 cases); dielectric constant κ 3% low and 37% (76 cases); Tauc gap 13% low and 23% (31 cases, and 1 with no value). Over amorphous materials of all sorts, they were 1% high and 2% for 50 bond lengths, and 1% high and 13% for 53 coordination numbers. No formation energy or thermal conductivity was compared.", "properties": {"density": {"bar": "met", "least_change_taken_as_resolved": "12%"}, "Young's modulus": {"bar": "missed, with an error in a change of 21% (23% among films), against a bar of 11% and 64% for predicting no change", "least_change_taken_as_resolved": "26%"}, "refractive index": {"bar": "missed, with an error in a change of 4.1% among films, against a bar of 3.5% and 19% for predicting no change", "least_change_taken_as_resolved": "7%"}, "dielectric constant κ": {"bar": "missed, with an error in a change of 37% (45% among films), against a bar of 15% and 90% for predicting no change", "least_change_taken_as_resolved": "57%"}, "Tauc gap": {"bar": "missed, with an error in a change of 23%, against a bar of 9% and 39% for predicting no change", "least_change_taken_as_resolved": "26%"}, "mean bond length": {"bar": "missed, with an error in a change of 2.7% among films, against a bar of 2% and 22% for predicting no change", "least_change_taken_as_resolved": "4%"}, "mean coordination number": {"bar": "missed, with an error in a change of 13% (15% among films), against a bar of 10% and 69% for predicting no change", "least_change_taken_as_resolved": "17%"}}}, "known_limit": "In the comparison with measurements, five of nine films with much La or Zr had a calculated κ of 1.6 to 1.8 times the measured one, though two of LaLuO₃ had a third too little. So a rise in κ that comes from adding either may not be real.", "atoms_in_the_cell": {"La": 27, "O": 60, "Sc": 13}, "density_g_per_cm3": 5.52, "youngs_modulus_gpa": 72.424, "mean_coordination": 5.925, "mean_bond_length_angstrom": 2.342, "formation_energy_ev_per_atom": -3.69, "static_dielectric_constant": 22.957, "refractive_index": 2.066, "tauc_gap_ev": 5.209, "bulk_modulus_gpa": 57.505, "shear_modulus_gpa": 28.069, "electronic_dielectric_constant": 4.133, "hse06_gap_between_levels_at_gamma_ev": 4.97, "failures": [], "structure_from_the_learned_potential": {"cubic_cell_side_angstrom": 11.68, "positions_angstrom": {"La": [[7.312, 4.463, 10.779], [8.993, 11.487, 9.835], [1.449, 6.922, 8.177], [7.735, 11.322, 6.161], [7.112, 2.867, 7.281], [10.285, 7.903, 10.585], [11.41, 0.457, 6.03], [5.359, 2.606, 4.149], [7.119, 8.567, 0.81], [0.68, 3.292, 2.52], [7.737, 6.45, 6.225], [0.546, 0.169, 0.246], [2.773, 3.466, 8.53], [1.661, 9.086, 5.018], [4.673, 9.068, 7.513], [4.052, 10.411, 11.321], [3.491, 0.423, 6.443], [3.654, 2.928, 0.486], [11.475, 6.003, 4.977], [3.858, 5.89, 5.11], [9.136, 0.063, 2.413], [6.772, 5.299, 2.634], [2.897, 0.13, 2.99], [1.028, 8.417, 1.557], [5.407, 8.989, 3.747], [10.434, 4.103, 8.193], [9.274, 2.989, 4.496]], "O": [[7.224, 4.053, 4.946], [7.324, 4.936, 8.159], [11.659, 2.557, 4.834], [8.255, 9.335, 10.513], [9.119, 3.338, 9.917], [8.873, 7.648, 8.267], [2.046, 11.38, 10.269], [9.436, 0.434, 4.672], [11.433, 8.066, 3.507], [11.413, 6.706, 0.63], [8.093, 9.63, 2.839], [9.77, 5.098, 6.204], [5.21, 0.81, 11.271], [4.709, 1.453, 2.256], [5.516, 8.696, 10.337], [2.015, 3.59, 10.555], [3.054, 7.586, 3.27], [5.726, 6.062, 10.192], [2.9, 8.657, 9.321], [11.57, 8.951, 8.923], [4.402, 11.332, 8.511], [7.295, 0.67, 8.505], [3.38, 5.812, 9.017], [5.841, 1.257, 6.006], [7.454, 1.682, 2.983], [5.969, 7.217, 7.768], [0.893, 11.168, 4.266], [10.493, 4.748, 3.228], [2.699, 7.044, 0.183], [5.512, 6.88, 1.481], [3.076, 2.013, 4.688], [8.271, 6.664, 11.012], [1.748, 4.841, 4.384], [9.327, 2.346, 6.815], [9.721, 10.694, 7.344], [11.676, 5.842, 9.645], [1.09, 4.649, 7.125], [1.687, 10.57, 6.983], [1.7, 1.833, 7.137], [0.168, 7.837, 6.431], [4.55, 4.759, 3.115], [10.697, 1.114, 10.502], [10.703, 1.622, 1.745], [5.943, 3.473, 0.804], [3.737, 10.368, 4.782], [4.502, 4.331, 6.719], [11.258, 4.05, 0.513], [9.216, 8.119, 5.444], [5.21, 3.009, 9.122], [8.239, 0.98, 0.259], [5.394, 9.937, 1.567], [6.059, 6.848, 4.493], [11.038, 9.749, 0.502], [3.126, 7.723, 6.407], [6.285, 9.637, 5.91], [2.313, 10.344, 1.267], [2.292, 4.682, 1.351], [8.594, 4.11, 1.063], [8.621, 6.885, 2.327], [1.985, 1.658, 1.47]], "Sc": [[7.202, 7.615, 9.511], [6.48, 1.577, 1.17], [5.534, 1.024, 9.358], [9.414, 8.295, 3.505], [10.181, 8.735, 7.236], [5.3, 5.363, 8.33], [1.643, 3.226, 5.605], [1.552, 10.11, 8.902], [9.831, 2.568, 0.053], [9.964, 5.481, 1.457], [1.011, 5.215, 11.396], [3.608, 6.22, 1.894], [4.063, 7.19, 10.414]]}}, "structure_relaxed_by_dft": {"cubic_cell_side_angstrom": 11.678, "positions_angstrom": {"La": [[7.302, 4.46, 10.767], [9.008, 11.485, 9.809], [1.454, 6.93, 8.169], [7.75, 11.345, 6.152], [7.15, 2.875, 7.298], [10.281, 7.889, 10.577], [11.405, 0.476, 6.026], [5.363, 2.611, 4.151], [7.117, 8.566, 0.815], [0.688, 3.296, 2.513], [7.73, 6.452, 6.236], [0.538, 0.153, 0.262], [2.771, 3.461, 8.527], [1.663, 9.087, 5.012], [4.672, 9.083, 7.525], [4.034, 10.408, 11.315], [3.486, 0.423, 6.442], [3.658, 2.926, 0.482], [11.462, 5.988, 4.984], [3.868, 5.892, 5.113], [9.122, 0.066, 2.392], [6.777, 5.294, 2.62], [2.907, 0.131, 2.982], [1.03, 8.393, 1.556], [5.393, 8.992, 3.755], [10.486, 4.076, 8.203], [9.276, 2.983, 4.468]], "O": [[7.23, 4.072, 4.962], [7.299, 4.949, 8.184], [11.663, 2.585, 4.834], [8.238, 9.337, 10.506], [9.119, 3.332, 9.894], [8.863, 7.661, 8.276], [2.031, 11.375, 10.281], [9.451, 0.416, 4.645], [11.441, 8.059, 3.51], [11.408, 6.695, 0.623], [8.106, 9.632, 2.829], [9.77, 5.082, 6.24], [5.185, 0.81, 11.274], [4.713, 1.442, 2.262], [5.507, 8.693, 10.321], [2.006, 3.594, 10.545], [3.07, 7.595, 3.282], [5.713, 6.057, 10.194], [2.889, 8.666, 9.335], [11.558, 8.953, 8.919], [4.391, 11.342, 8.53], [7.297, 0.675, 8.524], [3.372, 5.816, 9.033], [5.847, 1.283, 6.023], [7.443, 1.699, 2.991], [5.949, 7.208, 7.767], [0.914, 11.181, 4.278], [10.479, 4.739, 3.222], [2.696, 7.062, 0.202], [5.51, 6.861, 1.457], [3.078, 2.015, 4.685], [8.261, 6.66, 11.02], [1.754, 4.85, 4.369], [9.342, 2.29, 6.79], [9.736, 10.701, 7.337], [11.665, 5.84, 9.636], [1.111, 4.671, 7.106], [1.702, 10.551, 6.988], [1.686, 1.848, 7.125], [0.173, 7.834, 6.425], [4.546, 4.757, 3.108], [10.708, 1.121, 10.5], [10.696, 1.629, 1.747], [5.952, 3.456, 0.8], [3.745, 10.377, 4.787], [4.476, 4.324, 6.727], [11.253, 4.046, 0.501], [9.234, 8.078, 5.441], [5.201, 3.004, 9.142], [8.236, 0.991, 0.252], [5.386, 9.938, 1.572], [6.059, 6.853, 4.491], [11.026, 9.736, 0.503], [3.132, 7.728, 6.399], [6.301, 9.659, 5.928], [2.29, 10.335, 1.273], [2.294, 4.684, 1.334], [8.594, 4.098, 1.061], [8.627, 6.882, 2.335], [1.983, 1.655, 1.454]], "Sc": [[7.196, 7.611, 9.518], [6.465, 1.565, 1.172], [5.532, 1.025, 9.366], [9.422, 8.296, 3.498], [10.184, 8.728, 7.236], [5.283, 5.361, 8.329], [1.657, 3.234, 5.595], [1.542, 10.114, 8.904], [9.827, 2.562, 0.052], [9.96, 5.472, 1.446], [1.014, 5.204, 11.385], [3.61, 6.221, 1.9], [4.053, 7.187, 10.421]]}}, "run_times": ["melt and quench on the learned potential PET-MAD-S 1.6 (with VASP's single points, to correct its pressure), 6 runs (100 atoms): 9,078 to 9,155 s each on 4 vCPUs (AMD EPYC).", "r²SCAN+rVV10 relaxation in VASP, 6 runs (100 atoms): 583 to 3,527 s each on 16 vCPUs (AMD EPYC, Intel Xeon).", "r²SCAN response to a field in VASP, 4 runs (100 atoms): 3,567 to 6,084 s each on 16 vCPUs (AMD EPYC, Intel Xeon).", "r²SCAN+rVV10 force constants in VASP, 4 runs (100 atoms): 1,132 to 1,529 s each on 16 vCPUs (AMD EPYC, Intel Xeon).", "r²SCAN+rVV10 elastic constants in VASP, 6 runs (100 atoms): 1,807 to 3,205 s each on 16 vCPUs (AMD EPYC, Intel Xeon).", "HSE06 levels in VASP, 4 runs (100 atoms): 551 to 687 s each on 16 vCPUs (AMD EPYC).", "r²SCAN optical spectrum in VASP, 4 runs (100 atoms): 979 to 3,236 s each on 16 vCPUs (AMD EPYC, Intel Xeon)."]}